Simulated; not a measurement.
{"formula": "CeAsO4", "space_group": "P2_1/c", "property": "Bader charges", "method": {"name": "r²SCAN+U (U = 1 eV on Ce), with Bader's analysis of the density", "program": "our DFT code", "known_error": "In our tests on over 100 crystals, our DFT code's and VASP's mean charges of an element differed by 0.01 e in the median, and by about 0.3 e at most, in perchlorates, where our DFT code's match a calculation with all the electrons."}, "notes": ["A Bader charge is not an oxidation state: in a salt it's usually smaller, and in an alloy it also counts how the atoms share the space.", "Our own script averages the atoms' charges, and gives any maximum of the density on a bond between two like atoms of a non-metal or metalloid to those atoms.", "The remaining notes are on the crystal's structure and ground state.", "A real form can lie above another if it is made at high pressure or temperature. DFT can also misrank two forms, as r²SCAN puts rutile above anatase, and hcp Co above bcc.", "In our tests on UO₂, CeO₂ and CeF₃, the gap in r²SCAN+U was about 1 to 3 eV too narrow (against the measured gaps in Chen and Kaltsoyannis, J. Phys. Chem. C 126, 11426, 2022; Lukens et al., Chemical Science, 2023; and Itoh et al., Journal of Luminescence, 2009).", "r²SCAN+U can choose the wrong magnetic order, or give one to a crystal that really has none."], "caution": "The crystal's structure or ground state is in some doubt; see the notes after the results.", "values": {"mean_charges_e": {"Ce": 2.29, "As": 2.82, "O": -1.28}, "mean_basin_volumes_Å3": {"Ce": 17.2, "As": 7.6, "O": 14.3}}, "structure": {"cell": {"a": 6.739, "b": 7.185, "c": 8.397, "beta": 126.37}, "sites": [["Ce", "4e", 0.1829, 0.153, 0.2817], ["As", "4e", 0.3115, 0.6632, 0.1971], ["O", "4e", 0.1093, 0.6575, 0.6104], ["O", "4e", 0.1785, 0.0027, 0.7471], ["O", "4e", 0.3443, 0.6085, 0.0178], ["O", "4e", 0.3941, 0.2141, 0.1174]], "relaxed_in": "r²SCAN+U (U = 1 eV on Ce)", "starting_structure": "a measured one from the Crystallography Open Database"}, "ground_state": {"method": "r²SCAN+U", "program": "our DFT code", "energy_above_hull_meV_per_atom": 6, "magnetic_order": "ferromagnetic", "kind_of_order_is_decided_in_this_method": false}, "notes_on_the_results": {"notes": ["The remaining notes are on the crystal's structure and ground state.", "The crystal lies 6 meV per atom above another structure of this formula, one from the Materials Project in space group P2_1/c, which starts out like this one and relaxes to a lower minimum.", "The magnetic order is undecided, since the lowest states are too close to rank with confidence.", "The gap depends on the order: in r²SCAN+U and on the same k-points, another state, with opposed spins and no net moment, has a gap that is 0.05 eV wider.", "The lower structure of this formula is probably the crystal itself, calculated on other k-points, so the energy above the hull may be only their error."]}, "run_times": {"this_property": ["Our DFT code, r²SCAN+U single point with Bader charges (24 atoms, 126 k-points, spin-polarised): 92 s on 16 vCPUs (AMD EPYC)."]}}